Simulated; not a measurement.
{"formula": "La2Te3", "space_group": "R-3c", "property": "relaxed structure and formation energy", "method": {"name": "r²SCAN+rVV10", "program": "dft"}, "notes": ["A learned potential took the relaxation's first steps, and DFT finished it. No distortion of lower symmetry was looked for, except any that an order of spins or orbitals brings, so the crystal may be unstable against one.", "The values with spin–orbit coupling rest on a further run, with no atom moved. All the others leave it out.", "The hull is built from a list of measured and predicted phases of these elements, in the same method. Most of those were relaxed by a learned potential and then loosely by DFT, which in a few left the potential's cell as it was.", "The formation energy is relative to double hcp La and trigonal Te.", "The gap in r²SCAN+rVV10 is typically 20 to 30% too narrow, by our tests.", "With spin–orbit coupling a gap in r²SCAN+rVV10 is usually too narrow, so it needn't be nearer the real one than the gap without."], "values": {"formation_energy_eV_per_atom": -1.755, "energy_above_hull_meV_per_atom": 130, "cohesive_energy_eV_per_atom": 4.95, "band_gap_eV": 1.96, "gap_is_direct": false, "least_direct_gap_eV": 2.08, "density_g_per_cm3": 5.35, "volume_Å3_per_atom": 41.0, "magnetic_order": "none", "formation_energy_with_spin_orbit_eV_per_atom": -1.749, "band_gap_with_spin_orbit_eV": 1.75, "least_direct_gap_with_spin_orbit_eV": 1.87, "dimensions_of_bonding": 3, "is_polar": false, "nearest_neighbours_Å": {"La–Te": 3.19}, "neighbours": {"La": "6 Te (3 at 3.19 and 3 at 3.26 Å) [LaTe₆ octahedron, angles 81 to 101°]", "Te": "4 La (2 at 3.19 and 2 at 3.26 Å)"}, "lowest_mixture_of_other_formulas": [{"formula": "La3Te4", "space_group": "I-43d", "share_of_atoms": 0.622, "formation_energy_eV_per_atom": -1.871, "structure_is_from": "the Materials Project"}, {"formula": "La6Te11", "space_group": "C222", "share_of_atoms": 0.378, "formation_energy_eV_per_atom": -1.717, "structure_is_from": "our own calculations"}], "energy_above_that_mixture_meV_per_atom": 58}, "measured": ["Measured on La2Te3 (I-43d): band gap 1.4 eV.", "Measured on La2Te3 (I-43d): cohesive energy 4.76 eV per atom (heats of formation).", "Measured on La2Te3 (Th3P4-defect structure, I-43d): density 6.6 g/cm³.", "Measured on La2Te3 (I-43d): formation enthalpy -724 kJ/mol (298 K)."], "structure": {"cell": {"a": 8.118, "c": 21.556}, "sites": [["La", "12c", 0, 0, 0.1504], ["Te", "18e", 0.3014, 0, 0.25]], "relaxed_in": "r²SCAN+rVV10", "before_relaxation": {"source": "a calculated one from the Alexandria database", "space_group": "R-3c", "cell": {"a": 8.166, "c": 21.589}, "sites": [["La", "12c", 0, 0, 0.1504], ["Te", "18e", 0.3002, 0, 0.25]]}}, "notes_on_the_results": {"notes": ["Through its 6 Te, La shares a face with 1 La, edges with 3 La, and corners with 9 La (La–Te–La 119 to 133°).", "The crystal lies 130 meV per atom above another structure of this formula, one built by analogy with a form of Ce₂Te₃, in space group Pnma. That structure has a formation energy of −1.885 eV per atom and 34.2 Å³ per atom, and is listed with 20 atoms in its primitive cell. On its own mesh of k-points, that structure's gap is 0.4 eV in r²SCAN+rVV10 (a full calculation, which looks between those k-points, may find it up to 1 eV narrower, or closed).", "No moments survive from a start with parallel spins.", "The band gap is indirect, from Γ to a point near k = (0.27, 0.32, 0.09). The least direct gap lies at Γ. Here k is in the reciprocal axes of the conventional cell."], "on_the_method": {"known_error": "On compounds with a large volume per atom in our tests, it missed measured formation enthalpies by 0.06 eV per atom and volumes by 1.7% on average. Its competing phases and elements may have used any of our builds. Put on one zero, their energies agreed within 0.13 meV per atom in nine of ten, but about one magnetic run in fifty ended in another state."}}, "run_times": {"relaxation_and_ground_state": ["The learned potential PET-MAD, first guess at the structure, which DFT may not use (10 atoms): 15 s on 4 vCPUs (AMD EPYC).", "r²SCAN+rVV10 single point, 2 runs (10 atoms): 7 s (16 k-points) and 21 s (3×3×3 k-mesh, spin-polarised) on 4 vCPUs (Intel Xeon).", "r²SCAN+rVV10 relaxation (10 atoms, 3×3×3 k-mesh, 6 steps): 26 s on 4 vCPUs (Intel Xeon).", "r²SCAN+rVV10 relaxation (10 atoms, 100 k-points, 2 steps): 7 s on 16 vCPUs (Intel Xeon).", "r²SCAN+rVV10 single point with band energies (10 atoms, 3×3×3 k-mesh, bands at 36 k-points): 4 s on 16 vCPUs (AMD EPYC).", "r²SCAN+rVV10 single point with band energies, 2 runs (10 atoms, 3×3×3 k-mesh): 21 s (bands at 15 k-points) and 27 s (bands at 29 k-points) on 4 vCPUs (Intel Xeon).", "r²SCAN+rVV10+SOC single point with band energies, 2 runs (10 atoms, 16 k-points): 12 s (with a search for the band edges over many further k-points) and 16 s (bands at 10 k-points) on 16 vCPUs (Intel Xeon).", "Together these used 18 vCPU-minutes."]}}